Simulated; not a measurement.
{"formula": "V2CrCo3", "space_group": "Cmmm", "property": "magnetic moments under pressure", "method": {"name": "r²SCAN, from cells of slightly less and more volume with the shape and atoms relaxed, at 0 K", "program": "dft", "known_error": "In our tests of r²SCAN on three strongly magnetic metals, the net moment's fall with pressure was within 12% of the measured one in two of them, but three times too small in YFe₂, and in 29 crystals whose d ln m/d ln V was 1 or more, another meta-GGA found no magnetic order in half, and typically differed by a factor of two in the rest."}, "notes": ["The remaining notes are on the crystal's structure and ground state.", "r²SCAN puts the magnetic metals Cr, Fe and Co too low in energy beside many of their compounds, so one that has been made can seem unstable, most of all where that element is among its competing phases.", "r²SCAN can give a metal moments that are too large, or that the real one lacks, and can choose the wrong order."], "caution": "The crystal's structure or ground state is in some doubt; see the notes after the results.", "structure": {"cell": {"a": 4.077, "b": 12.085, "c": 2.909}, "sites": [["V", "4i", 0, 0.3367, 0], ["Cr", "2a", 0, 0, 0], ["Co", "2c", 0.5, 0, 0.5], ["Co", "4j", 0, 0.1731, 0.5]], "relaxed_in": "r²SCAN", "starting_structure": "a calculated one from the Alexandria database"}, "values": {"log_moment_slope_with_log_volume": 0.99, "hydrostatic_bulk_modulus_GPa": 199}, "ground_state": {"method": "r²SCAN", "program": "dft", "energy_above_hull_meV_per_atom": 48, "magnetic_order": "antiferromagnetic"}, "notes_on_the_results": {"notes": ["With 2% less and more volume (steps of 0.02 in ln V), and the shape and atoms relaxed, in the same magnetic order, the pressure changes by +4.17 and −3.78 GPa, which is a bulk modulus of 199 GPa. Each 1% of volume changes a by 0.34%, b by 0.34% and c by 0.32%.", "The integral of the spin density's size, which is 1.32 μB per atom, changes by −1.85% when squeezed and by +2.10% when stretched, so d ln m/d ln V is 0.99.", "The remaining notes are on the crystal's structure and ground state.", "The crystal's relaxation moved far from the starting structure."]}, "run_times": {"this_property": ["r²SCAN relaxation in a fixed cell, 8 runs (12 atoms, 594 k-points, spin-polarised): from 26 s (1 step) to 59 s (3 steps) on 16 vCPUs (Intel Xeon), summing to 5.3 min."]}}